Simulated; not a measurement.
{"formula": "Hf3Ru2Pt", "space_group": "P4/mmm", "property": "optical response and colour of a metal", "method": {"name": "r²SCAN", "program": "dft", "known_error": "In our tests on 21 metals, its reflectance near 633 nm missed the measured one by 4 percentage points in the median, but by 19 to 28 in copper, TiN and AuAl₂, and in an earlier test by 38 in VN."}, "notes": ["The spectrum is that of independent particles, without local fields or spin–orbit coupling. The free electrons' damping isn't calculated, but taken as 0.1 eV. The transitions between bands are smeared by 0.1 eV, and their lifetimes, which would smooth peaks and dips, are left out.", "A reflectance is a flat surface's at normal incidence, and the colour is that of its mirror reflection in daylight. They and ε are means over polarisations. The film is free-standing and has that mean ε, and the sunlight is AM1.5G. The sphere is far smaller than the wavelength, and a value for a range is a mean over photon energy. The dip is the lowest clear local minimum from 390 to 750 nm, and its place is only rough.", "The lowest plasmon is taken as the first energy at which ε₁ rises through zero with an ε₂ under 2, or under 5 if that zero is sharp. The strongest peak of energy loss can lie far higher. Over 8 eV ε₁ often grazes zero, so the plasmon can be many eV wide, and another zero could have counted. Its energy hasn't been tested against measurement."], "structure": {"cell": {"a": 3.221, "c": 10.014}, "sites": [["Hf", "1a", 0, 0, 0], ["Hf", "2g", 0, 0, 0.3261], ["Ru", "2h", 0.5, 0.5, 0.1638], ["Pt", "1d", 0.5, 0.5, 0.5]], "relaxed_in": "r²SCAN", "starting_structure": "a calculated one from the Alexandria database"}, "values": {"unscreened_plasma_energy_of_free_electrons_eV": 5.1, "least_unscreened_plasma_energy_over_polarisations_eV": 4.68, "polarisation_of_plasmon_and_onset": "along c", "lowest_plasmon_eV": 12.69, "interband_onset_eV": null, "reflectance_percent": {"450 nm": 40, "550 nm": 43, "633 nm": 52, "650 nm": 54}, "permittivity_at_633_nm": {"ε1": -1.5, "ε2": 16}, "dip_in_reflectance": {"wavelength_nm": 440, "reflectance_percent": 40}, "interband_ε2": {"0.5 eV": 57, "0.75 eV": 36, "1 eV": 25, "1.25 eV": 24, "1.5 eV": 18, "2 eV": 15, "3 eV": 12, "5 eV": 12}, "plasmonic_quality_−ε1/ε2_at_633_nm": 0.09, "colour_CIELAB": {"L*": 73, "a*": 5, "b*": 5, "C*": 7}, "sunlight_absorbed_by_an_opaque_piece_percent": 43, "daylight_through_a_10_nm_film_percent": 32, "width_of_hyperbolic_range_eV": 0.0, "absorption_of_a_small_sphere_in_water_um2_per_um3": {"400 to 700 nm": 15, "700 to 1350 nm": 5.9}, "mean_interband_ε2_from_800_to_2500_nm": 29}, "ground_state": {"method": "r²SCAN", "program": "dft", "energy_above_hull_meV_per_atom": 103, "magnetic_order": "none"}, "notes_on_the_results": {"notes": ["The free electrons' plasma energy is 5.10 eV (4.7 across c and 5.9 along c). The plasmon is given for light polarised along c, where the crystal conducts best. That polarisation's ε₁ first rises through zero at 2.12 eV, but with an ε₂ of 8.5 that is too damped to count as a plasmon. The lowest zero that is sharp, or has little loss, is the plasmon at 12.69 eV.", "Up to 8 eV, the mean ε₂ of the transitions between bands has a local peak of 17 at 4.3 eV. For light polarised along c, the ε₂ of the transitions between bands is already over 1 at 0.3 eV, the lowest energy that is looked at, so no onset is given. A clear window, in which it stays under 1 just above the plasmon, is looked for only where the plasmon lies under 5 eV.", "At 633 nm, depending on the polarisation, it reflects 55% across c and 47% along c, a contrast of 8 points.", "The absorption of a small sphere of it in water has no strong, clear peak between 0.5 and 5 eV, but rises to 44 μm² per μm³ by 5 eV. The sphere's plasmon needs ε₁ near −3.5 and a small ε₂.", "From 1.57 eV to 1.88 eV, ε₁ is negative for one polarisation and positive for another, and that is the widest of several such stretches. But to count as hyperbolic it has to be larger in size than ε₂ in both, and no such range is 0.05 eV wide. Within that stretch it comes nearest at 1.72 eV, where ε is 4.8 + 22i across c and −7.6 + 10i along c."]}, "run_times": {"this_property": ["r²SCAN single point with independent-particle optics (6 atoms, 588 k-points, 147-point k-mesh for the optics, 127 bands, k·p interpolation between the k-points): 64 s on 4 vCPUs (AMD EPYC)."]}}